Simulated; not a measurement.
{"series": "On InF₃(01-12), one In atom takes one hfac after another", "what_changes": "their number", "about": "These values are gathered from the members' own records, and the series may have further members that aren't given here. A pair of members is compared in the methods that have both. The methods disagree on it if two put it in opposite orders, each by more than any stated margin, and it's otherwise too close to tell if one is within that margin. Signs are counted likewise. A percentage is null where the mean size is within the margin. Agreement between methods doesn't show that they're right.", "quantities": [{"quantity": "the energy to take up the last ligand from its acid, in eV", "methods_and_checks": ["A model of a step in thermal atomic layer etching. Materials and reagents are varied systematically, so this pair needn't be a known or workable etch. Each value is the energy of its equation's right side less the left, so a large positive one is a very unfavourable step. What isn't in square brackets is a gas. Each gas is the one written molecule, though some would condense or form dimers, as those of Al and Ga do strongly. Plane-wave PAW DFT, with no zero-point terms. Learned potentials proposed the structures, r²SCAN+rVV10 converged them, and any other method is a single point on those. RPBE has no dispersion term, so can put a state that dispersion binds, as it does a large adsorbed molecule, far too high. This sort missed our check against the temperatures at which chlorosilanes and TiCl₄ begin to etch fluoride powders, which tests only an order. Over 17 cases, the energy of an atom's whole removal from one flat face in r²SCAN+rVV10 put 28 of 38 like pairs (74%) in the measured order, where the mark was 75% and chance gives 50%. Those cases rest on seven slabs, and no other ligand or sort of surface was tested. With two or more ligands on the atom, one search alone can miss a far lower form. "], "members": [{"member": "1", "note": "[surface] + Hhfac → [In with 1 hfac] + HF. hfac is hexafluoroacetylacetonate.", "r²SCAN+rVV10": -0.4, "HSE06-D3(BJ)": -0.34, "rev-vdW-DF2": -0.19, "RPBE": 0.58, "ωB97M-V": -0.43}, {"member": "2", "note": "[In with 1 hfac] + Hhfac → [In with 2 hfac] + HF. With 2 hfac, 1 of the surface's own F has gone to a new site, and that state's energy includes this, on which the methods can differ much. hfac is hexafluoroacetylacetonate. By a learned potential, the surface with 2 hfac on its In atom and 2 F fewer is metastable by about 1.0 eV. Its own record lists a doubt.", "r²SCAN+rVV10": 0.19, "HSE06-D3(BJ)": 0.44, "rev-vdW-DF2": 0.34, "RPBE": 1.56, "ωB97M-V": 0.19}, {"member": "3", "note": "[In with 2 hfac] + Hhfac → [In with 3 hfac] + HF. With 2 hfac, 1 of the surface's own F has gone to a new site, and that state's energy includes this, on which the methods can differ much. With 3 hfac, the In atom has moved 5.3 Å from its site, and is already partly removed. hfac is hexafluoroacetylacetonate. By a learned potential, the surface with 2 hfac on its In atom and 2 F fewer is metastable by about 1.0 eV. Its own record lists a doubt.", "r²SCAN+rVV10": 0.35, "HSE06-D3(BJ)": 0.88, "rev-vdW-DF2": 0.61, "RPBE": 1.95, "ωB97M-V": 0.32}], "agreement": {"margin": 0.03, "all methods but RPBE": {"on_each_member's_sign": {"agree": 3, "disagree": 0}, "on_each_pair's_order": {"agree": 3, "disagree": 0}}, "all methods": {"on_each_member's_sign": {"agree": 2, "disagree": 1}, "on_each_pair's_order": {"agree": 3, "disagree": 0}}, "HSE06-D3(BJ) against r²SCAN+rVV10": {"on_each_member's_sign": {"agree": 3, "disagree": 0}, "on_each_pair's_order": {"agree": 3, "disagree": 0}, "mean_difference": 0.28, "mean_absolute_difference_as_percent_of_the_mean_size": 89.4, "mean_absolute_difference_in_changes_between_members_as_percent_of_their_mean_size": 62.7}, "rev-vdW-DF2 against r²SCAN+rVV10": {"on_each_member's_sign": {"agree": 3, "disagree": 0}, "on_each_pair's_order": {"agree": 3, "disagree": 0}, "mean_difference": 0.207, "mean_absolute_difference_as_percent_of_the_mean_size": 66.0, "mean_absolute_difference_in_changes_between_members_as_percent_of_their_mean_size": 14.7}, "ωB97M-V against r²SCAN+rVV10": {"on_each_member's_sign": {"agree": 3, "disagree": 0}, "on_each_pair's_order": {"agree": 3, "disagree": 0}, "mean_difference": -0.02, "mean_absolute_difference_as_percent_of_the_mean_size": 6.4, "mean_absolute_difference_in_changes_between_members_as_percent_of_their_mean_size": 4.0}, "RPBE against r²SCAN+rVV10": {"on_each_member's_sign": {"agree": 2, "disagree": 1}, "on_each_pair's_order": {"agree": 3, "disagree": 0}, "mean_difference": 1.32, "mean_absolute_difference_as_percent_of_the_mean_size": 420.2, "mean_absolute_difference_in_changes_between_members_as_percent_of_their_mean_size": 82.7}}}, {"quantity": "the energy for the atom to leave with its ligands, in eV", "methods_and_checks": ["A model of a step in thermal atomic layer etching. Materials and reagents are varied systematically, so this pair needn't be a known or workable etch. Each value is the energy of its equation's right side less the left, so a large positive one is a very unfavourable step. What isn't in square brackets is a gas. Each gas is the one written molecule, though some would condense or form dimers, as those of Al and Ga do strongly. Plane-wave PAW DFT, with no zero-point terms. Learned potentials proposed the structures, r²SCAN+rVV10 converged them, and any other method is a single point on those. RPBE has no dispersion term, so can put a state that dispersion binds, as it does a large adsorbed molecule, far too high. This sort missed our check against the temperatures at which chlorosilanes and TiCl₄ begin to etch fluoride powders, which tests only an order. Over 17 cases, the energy of an atom's whole removal from one flat face in r²SCAN+rVV10 put 28 of 38 like pairs (74%) in the measured order, where the mark was 75% and chance gives 50%. Those cases rest on seven slabs, and no other ligand or sort of surface was tested. With two or more ligands on the atom, one search alone can miss a far lower form. "], "members": [{"member": "1", "note": "[In with 1 hfac] → [vacancy] + InF₂(hfac).", "r²SCAN+rVV10": 4.45, "HSE06-D3(BJ)": 3.95, "rev-vdW-DF2": 3.38, "RPBE": 1.42, "ωB97M-V": 4.28}, {"member": "2", "note": "[In with 2 hfac] → [vacancy] + InF(hfac)₂. With 2 hfac, 1 of the surface's own F has gone to a new site, and that state's energy includes this, on which the methods can differ much. By a learned potential, the surface with 2 hfac on its In atom and 2 F fewer is metastable by about 1.0 eV. Its own record lists a doubt.", "r²SCAN+rVV10": 3.72, "HSE06-D3(BJ)": 3.01, "rev-vdW-DF2": 2.65, "RPBE": -0.33, "ωB97M-V": 3.55}, {"member": "3", "note": "[In with 3 hfac] → [vacancy] + In(hfac)₃. With 3 hfac, the In atom has moved 5.3 Å from its site, and is already partly removed. By a learned potential, the surface with 3 hfac on its In atom and 3 F fewer is metastable by about 0.4 eV. Its own record lists a doubt.", "r²SCAN+rVV10": 2.68, "HSE06-D3(BJ)": 1.51, "rev-vdW-DF2": 1.5, "RPBE": -2.48, "ωB97M-V": 2.53}], "agreement": {"margin": 0.03, "all methods but RPBE": {"on_each_member's_sign": {"agree": 3, "disagree": 0}, "on_each_pair's_order": {"agree": 3, "disagree": 0}}, "all methods": {"on_each_member's_sign": {"agree": 1, "disagree": 2}, "on_each_pair's_order": {"agree": 3, "disagree": 0}}, "HSE06-D3(BJ) against r²SCAN+rVV10": {"on_each_member's_sign": {"agree": 3, "disagree": 0}, "on_each_pair's_order": {"agree": 3, "disagree": 0}, "mean_difference": -0.793, "mean_absolute_difference_as_percent_of_the_mean_size": 21.9, "mean_absolute_difference_in_changes_between_members_as_percent_of_their_mean_size": 37.9}, "rev-vdW-DF2 against r²SCAN+rVV10": {"on_each_member's_sign": {"agree": 3, "disagree": 0}, "on_each_pair's_order": {"agree": 3, "disagree": 0}, "mean_difference": -1.11, "mean_absolute_difference_as_percent_of_the_mean_size": 30.6, "mean_absolute_difference_in_changes_between_members_as_percent_of_their_mean_size": 6.2}, "ωB97M-V against r²SCAN+rVV10": {"on_each_member's_sign": {"agree": 3, "disagree": 0}, "on_each_pair's_order": {"agree": 3, "disagree": 0}, "mean_difference": -0.163, "mean_absolute_difference_as_percent_of_the_mean_size": 4.5, "mean_absolute_difference_in_changes_between_members_as_percent_of_their_mean_size": 1.1}, "RPBE against r²SCAN+rVV10": {"on_each_member's_sign": {"agree": 1, "disagree": 2}, "on_each_pair's_order": {"agree": 3, "disagree": 0}, "mean_difference": -4.08, "mean_absolute_difference_as_percent_of_the_mean_size": 112.8, "mean_absolute_difference_in_changes_between_members_as_percent_of_their_mean_size": 120.3}}}, {"quantity": "the energy of the whole removal from this site, in eV", "methods_and_checks": ["A model of a step in thermal atomic layer etching. Materials and reagents are varied systematically, so this pair needn't be a known or workable etch. Each value is the energy of its equation's right side less the left, so a large positive one is a very unfavourable step. What isn't in square brackets is a gas. Each gas is the one written molecule, though some would condense or form dimers, as those of Al and Ga do strongly. Plane-wave PAW DFT, with no zero-point terms. Learned potentials proposed the structures, r²SCAN+rVV10 converged them, and any other method is a single point on those. RPBE has no dispersion term, so can put a state that dispersion binds, as it does a large adsorbed molecule, far too high. This sort missed our check against the temperatures at which chlorosilanes and TiCl₄ begin to etch fluoride powders, which tests only an order. Over 17 cases, the energy of an atom's whole removal from one flat face in r²SCAN+rVV10 put 28 of 38 like pairs (74%) in the measured order, where the mark was 75% and chance gives 50%. Those cases rest on seven slabs, and no other ligand or sort of surface was tested. With two or more ligands on the atom, one search alone can miss a far lower form. "], "members": [{"member": "1", "note": "[surface] + Hhfac → [vacancy] + InF₂(hfac) + HF.", "r²SCAN+rVV10": 4.04, "HSE06-D3(BJ)": 3.62, "rev-vdW-DF2": 3.2, "RPBE": 2.01, "ωB97M-V": 3.85}, {"member": "2", "note": "[surface] + 2 Hhfac → [vacancy] + InF(hfac)₂ + 2 HF. Its own record lists a doubt.", "r²SCAN+rVV10": 3.5, "HSE06-D3(BJ)": 3.12, "rev-vdW-DF2": 2.8, "RPBE": 1.82, "ωB97M-V": 3.31}, {"member": "3", "note": "[surface] + 3 Hhfac → [vacancy] + In(hfac)₃ + 3 HF. Its own record lists a doubt.", "r²SCAN+rVV10": 2.81, "HSE06-D3(BJ)": 2.5, "rev-vdW-DF2": 2.26, "RPBE": 1.61, "ωB97M-V": 2.61}], "agreement": {"margin": 0.03, "all methods but RPBE": {"on_each_member's_sign": {"agree": 3, "disagree": 0}, "on_each_pair's_order": {"agree": 3, "disagree": 0}}, "all methods": {"on_each_member's_sign": {"agree": 3, "disagree": 0}, "on_each_pair's_order": {"agree": 3, "disagree": 0}}, "HSE06-D3(BJ) against r²SCAN+rVV10": {"on_each_member's_sign": {"agree": 3, "disagree": 0}, "on_each_pair's_order": {"agree": 3, "disagree": 0}, "mean_difference": -0.37, "mean_absolute_difference_as_percent_of_the_mean_size": 10.7, "mean_absolute_difference_in_changes_between_members_as_percent_of_their_mean_size": 8.9}, "rev-vdW-DF2 against r²SCAN+rVV10": {"on_each_member's_sign": {"agree": 3, "disagree": 0}, "on_each_pair's_order": {"agree": 3, "disagree": 0}, "mean_difference": -0.697, "mean_absolute_difference_as_percent_of_the_mean_size": 20.2, "mean_absolute_difference_in_changes_between_members_as_percent_of_their_mean_size": 23.6}, "ωB97M-V against r²SCAN+rVV10": {"on_each_member's_sign": {"agree": 3, "disagree": 0}, "on_each_pair's_order": {"agree": 3, "disagree": 0}, "mean_difference": -0.193, "mean_absolute_difference_as_percent_of_the_mean_size": 5.6, "mean_absolute_difference_in_changes_between_members_as_percent_of_their_mean_size": 0.8}, "RPBE against r²SCAN+rVV10": {"on_each_member's_sign": {"agree": 3, "disagree": 0}, "on_each_pair's_order": {"agree": 3, "disagree": 0}, "mean_difference": -1.64, "mean_absolute_difference_as_percent_of_the_mean_size": 47.4, "mean_absolute_difference_in_changes_between_members_as_percent_of_their_mean_size": 67.5}}}, {"quantity": "the energy of the whole removal from the bulk crystal, in eV", "methods_and_checks": ["A model of a step in thermal atomic layer etching. Materials and reagents are varied systematically, so this pair needn't be a known or workable etch. Each value is the energy of its equation's right side less the left, so a large positive one is a very unfavourable step. What isn't in square brackets is a gas. Each gas is the one written molecule, though some would condense or form dimers, as those of Al and Ga do strongly. Plane-wave PAW DFT, with no zero-point terms. Learned potentials proposed the structures, r²SCAN+rVV10 converged them, and any other method is a single point on those. RPBE has no dispersion term, so can put a state that dispersion binds, as it does a large adsorbed molecule, far too high. This sort missed our check against the temperatures at which chlorosilanes and TiCl₄ begin to etch fluoride powders, which tests only an order. Over 17 cases, the energy of an atom's whole removal from one flat face in r²SCAN+rVV10 put 28 of 38 like pairs (74%) in the measured order, where the mark was 75% and chance gives 50%. Those cases rest on seven slabs, and no other ligand or sort of surface was tested. With two or more ligands on the atom, one search alone can miss a far lower form. "], "members": [{"member": "1", "note": "[In's share of the crystal] + Hhfac → InF₂(hfac) + HF.", "r²SCAN+rVV10": 2.85, "HSE06-D3(BJ)": 2.53, "rev-vdW-DF2": 2.29, "RPBE": 1.46, "ωB97M-V": 2.68}, {"member": "2", "note": "[In's share of the crystal] + 2 Hhfac → InF(hfac)₂ + 2 HF. Its own record lists a doubt.", "r²SCAN+rVV10": 2.31, "HSE06-D3(BJ)": 2.04, "rev-vdW-DF2": 1.89, "RPBE": 1.27, "ωB97M-V": 2.14}, {"member": "3", "note": "[In's share of the crystal] + 3 Hhfac → In(hfac)₃ + 3 HF. Its own record lists a doubt.", "r²SCAN+rVV10": 1.62, "HSE06-D3(BJ)": 1.42, "rev-vdW-DF2": 1.35, "RPBE": 1.07, "ωB97M-V": 1.45}], "agreement": {"margin": 0.03, "all methods but RPBE": {"on_each_member's_sign": {"agree": 3, "disagree": 0}, "on_each_pair's_order": {"agree": 3, "disagree": 0}}, "all methods": {"on_each_member's_sign": {"agree": 3, "disagree": 0}, "on_each_pair's_order": {"agree": 3, "disagree": 0}}, "HSE06-D3(BJ) against r²SCAN+rVV10": {"on_each_member's_sign": {"agree": 3, "disagree": 0}, "on_each_pair's_order": {"agree": 3, "disagree": 0}, "mean_difference": -0.263, "mean_absolute_difference_as_percent_of_the_mean_size": 11.7, "mean_absolute_difference_in_changes_between_members_as_percent_of_their_mean_size": 9.8}, "rev-vdW-DF2 against r²SCAN+rVV10": {"on_each_member's_sign": {"agree": 3, "disagree": 0}, "on_each_pair's_order": {"agree": 3, "disagree": 0}, "mean_difference": -0.417, "mean_absolute_difference_as_percent_of_the_mean_size": 18.4, "mean_absolute_difference_in_changes_between_members_as_percent_of_their_mean_size": 23.6}, "ωB97M-V against r²SCAN+rVV10": {"on_each_member's_sign": {"agree": 3, "disagree": 0}, "on_each_pair's_order": {"agree": 3, "disagree": 0}, "mean_difference": -0.17, "mean_absolute_difference_as_percent_of_the_mean_size": 7.5, "mean_absolute_difference_in_changes_between_members_as_percent_of_their_mean_size": 0.0}, "RPBE against r²SCAN+rVV10": {"on_each_member's_sign": {"agree": 3, "disagree": 0}, "on_each_pair's_order": {"agree": 3, "disagree": 0}, "mean_difference": -0.993, "mean_absolute_difference_as_percent_of_the_mean_size": 44.0, "mean_absolute_difference_in_changes_between_members_as_percent_of_their_mean_size": 68.3}}}]}